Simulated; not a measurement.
{"material": "amorphous La₄₀Al₃₈Ge₂₂ oxide", "family": "optical oxide films and glasses", "design": {"base": "Ge", "second": "La", "second_percent": 40, "third": "Al", "third_percent": 38, "fourth": null, "fourth_percent": 0}, "nominal_atomic_percent": {"Al": 14.56, "Ge": 8.43, "La": 15.33, "O": 61.69}, "method": "One cell of this glass, which learned potentials quenched from the melt and DFT then relaxed. One cell's values scatter about the glass's. Springs kept the hot anions from pairing. So fast a quench leaves more disorder than a real glass has, and the composition may really crystallise or unmix. VASP then calculated the cells in r²SCAN+rVV10 at one k-point, without spin. A cell counts as relaxed if no force is over 0.15 eV/Å. A learned potential proposes how the ions follow a strain or a field, and directions in which it slides are pinned. That can leave one cell's modulus a fifth too high. The moduli are Voigt's averages, an upper bound. Neighbours are counted within 1.32 times the cation's usual distance to its three nearest anions, and their means are over the cations. The mean bond length averages each kind of bond's median. The formation energy is from the elements' crystals and molecules, whose runs had their own cutoff and k-meshes, with no correction. The electrons' responses are plain r²SCAN's. The spectrum is of independent electrons on a finer mesh, with the empty bands raised by HSE06's shift. Tauc's line is fitted where α is 30,000 to 200,000 per cm, and no gap is given where it ends well below the cells' lowest transitions. The index is at 633 nm, from ε∞ in a finite field, with that spectrum's dispersion.", "check_against_measurements": {"summary": "Against measurements on dense films and bulk glasses of oxides and oxynitrides, this method's mean error, and its root-mean-square error in a change, were: density 1% low and 5% (45 cases); Young's modulus 18% low and 21% (29 cases); index 1% high and 3% (34 cases); dielectric constant κ 3% low and 37% (76 cases); Tauc gap 13% low and 23% (31 cases, and 1 with no value). Over amorphous materials of all sorts, they were 1% high and 2% for 50 bond lengths, and 1% high and 13% for 53 coordination numbers. No formation energy or thermal conductivity was compared.", "properties": {"density": {"bar": "met", "least_change_taken_as_resolved": "12%"}, "Young's modulus": {"bar": "missed, with an error in a change of 21% (23% among films), against a bar of 11% and 64% for predicting no change", "least_change_taken_as_resolved": "26%"}, "refractive index": {"bar": "missed, with an error in a change of 4.1% among films, against a bar of 3.5% and 19% for predicting no change", "least_change_taken_as_resolved": "7%"}, "dielectric constant κ": {"bar": "missed, with an error in a change of 37% (45% among films), against a bar of 15% and 90% for predicting no change", "least_change_taken_as_resolved": "57%"}, "Tauc gap": {"bar": "missed, with an error in a change of 23%, against a bar of 9% and 39% for predicting no change", "least_change_taken_as_resolved": "26%"}, "mean bond length": {"bar": "missed, with an error in a change of 2.7% among films, against a bar of 2% and 22% for predicting no change", "least_change_taken_as_resolved": "4%"}, "mean coordination number": {"bar": "missed, with an error in a change of 13% (15% among films), against a bar of 10% and 69% for predicting no change", "least_change_taken_as_resolved": "17%"}}}, "atoms_in_the_cell": {"Al": 15, "Ge": 9, "La": 15, "O": 63}, "density_g_per_cm3": 4.608, "youngs_modulus_gpa": 80.621, "mean_coordination": 5.051, "mean_bond_length_angstrom": 2.14, "formation_energy_ev_per_atom": -3.079, "static_dielectric_constant": 12.035, "refractive_index": 1.81, "tauc_gap_ev": 5.603, "bulk_modulus_gpa": 75.8, "shear_modulus_gpa": 30.475, "electronic_dielectric_constant": 3.206, "hse06_gap_between_levels_at_gamma_ev": 4.967, "failures": [], "structure_from_the_learned_potential": {"cubic_cell_side_angstrom": 11.438, "positions_angstrom": {"Al": [[3.479, 3.732, 1.565], [6.15, 4.738, 7.691], [8.286, 8.937, 2.05], [5.554, 10.469, 1.002], [7.62, 6.795, 4.169], [8.945, 0.353, 6.965], [3.243, 8.681, 11.06], [8.759, 3.449, 6.491], [4.366, 2.548, 6.525], [1.88, 6.704, 1.8], [4.124, 0.822, 3.045], [6.295, 4.127, 4.631], [7.355, 11.353, 10.328], [2.743, 7.734, 4.441], [10.617, 3.786, 4.08]], "Ge": [[7.144, 5.592, 10.552], [8.466, 8.064, 6.219], [10.195, 10.249, 4.588], [10.865, 2.14, 1.575], [3.989, 3.174, 9.53], [10.321, 0.21, 9.655], [10.958, 5.492, 8.231], [1.803, 10.698, 5.117], [5.987, 11.366, 7.424]], "La": [[1.251, 4.651, 10.831], [9.73, 6.013, 1.141], [2.505, 4.053, 4.447], [6.461, 2.655, 1.12], [9.592, 8.502, 9.645], [2.592, 0.788, 11.195], [9.246, 3.21, 9.826], [0.187, 9.849, 1.311], [3.064, 6.36, 7.915], [5.218, 9.805, 4.806], [5.29, 6.781, 1.821], [7.995, 1.104, 3.817], [5.854, 8.342, 9.193], [11.316, 6.626, 5.072], [0.826, 2.273, 7.339]], "O": [[2.54, 5.117, 2.225], [9.996, 8.881, 5.676], [7.675, 9.671, 10.083], [6.366, 0.491, 8.995], [2.39, 6.337, 5.463], [2.666, 2.679, 6.268], [9.183, 1.748, 1.946], [5.349, 6.272, 7.712], [9.768, 10.848, 8.176], [5.045, 4.462, 1.368], [5.306, 9.759, 7.282], [7.143, 4.166, 6.299], [11.002, 7.062, 7.532], [8.812, 1.999, 7.491], [4.751, 3.748, 5.305], [10.487, 5.374, 9.925], [9.797, 0.284, 5.397], [10.92, 10.294, 10.512], [11.266, 1.65, 9.448], [1.147, 0.162, 6.393], [5.716, 6.487, 10.881], [7.24, 4.608, 9.079], [2.034, 9.893, 11.436], [1.11, 4.746, 8.296], [2.373, 2.998, 0.437], [6.564, 9.352, 1.968], [9.63, 8.638, 0.925], [2.664, 2.095, 9.096], [8.33, 6.857, 10.631], [10.325, 5.348, 3.318], [0.402, 10.28, 3.978], [10.754, 3.464, 0.389], [8.838, 0.904, 10.358], [6.655, 0.279, 0.436], [9.13, 10.116, 3.196], [4.963, 3.392, 7.989], [3.082, 11.346, 4.129], [7.2, 8.365, 5.011], [4.136, 0.037, 1.47], [9.26, 3.047, 4.887], [2.51, 9.131, 5.507], [9.873, 4.278, 7.573], [8.109, 7.24, 2.573], [3.341, 7.986, 9.436], [0.397, 0.759, 1.054], [8.838, 6.497, 5.443], [3.175, 7.459, 0.904], [4.295, 7.964, 3.71], [1.41, 7.585, 3.256], [3.409, 4.805, 9.75], [4.858, 2.389, 10.799], [6.815, 2.987, 3.44], [8.053, 8.118, 7.846], [3.684, 2.5, 2.824], [0.523, 6.547, 0.722], [6.329, 5.714, 3.94], [7.881, 4.382, 0.203], [0.317, 4.281, 5.357], [4.947, 0.933, 6.466], [7.408, 11.219, 6.338], [5.733, 0.307, 3.597], [0.159, 2.757, 3.062], [4.853, 9.434, 11.183]]}}, "structure_relaxed_by_dft": {"cubic_cell_side_angstrom": 11.436, "positions_angstrom": {"Al": [[3.514, 3.734, 1.571], [6.144, 4.758, 7.669], [8.29, 8.912, 2.034], [5.553, 10.466, 1.002], [7.624, 6.783, 4.171], [8.957, 0.353, 6.962], [3.243, 8.687, 11.053], [8.746, 3.454, 6.487], [4.351, 2.57, 6.515], [1.901, 6.707, 1.796], [4.133, 0.811, 3.053], [6.268, 4.124, 4.624], [7.345, 11.363, 10.334], [2.733, 7.723, 4.437], [10.603, 3.779, 4.092]], "Ge": [[7.139, 5.603, 10.541], [8.47, 8.055, 6.224], [10.2, 10.241, 4.581], [10.865, 2.14, 1.587], [3.999, 3.176, 9.533], [10.309, 0.229, 9.666], [10.94, 5.498, 8.232], [1.808, 10.694, 5.13], [5.991, 11.384, 7.412]], "La": [[1.254, 4.629, 10.828], [9.748, 5.998, 1.132], [2.458, 4.032, 4.429], [6.488, 2.649, 1.132], [9.589, 8.506, 9.654], [2.591, 0.778, 11.2], [9.229, 3.226, 9.804], [0.177, 9.842, 1.329], [3.062, 6.348, 7.907], [5.197, 9.776, 4.822], [5.302, 6.774, 1.827], [7.977, 1.074, 3.837], [5.853, 8.364, 9.185], [11.311, 6.621, 5.069], [0.806, 2.268, 7.333]], "O": [[2.592, 5.133, 2.228], [10.0, 8.867, 5.666], [7.678, 9.684, 10.094], [6.351, 0.485, 8.999], [2.364, 6.325, 5.46], [2.651, 2.673, 6.263], [9.19, 1.726, 1.978], [5.343, 6.294, 7.679], [9.785, 10.858, 8.175], [5.084, 4.458, 1.384], [5.3, 9.774, 7.273], [7.122, 4.152, 6.285], [10.963, 7.069, 7.528], [8.811, 2.003, 7.486], [4.712, 3.779, 5.296], [10.477, 5.386, 9.932], [9.801, 0.285, 5.39], [10.886, 10.309, 10.544], [11.254, 1.68, 9.449], [1.129, 0.161, 6.401], [5.705, 6.495, 10.865], [7.242, 4.639, 9.05], [2.021, 9.882, 0.007], [1.101, 4.754, 8.29], [2.41, 3.006, 0.439], [6.568, 9.316, 1.922], [9.664, 8.59, 0.94], [2.672, 2.087, 9.101], [8.326, 6.868, 10.648], [10.333, 5.348, 3.324], [0.415, 10.273, 3.973], [10.738, 3.471, 0.398], [8.818, 0.932, 10.356], [6.653, 0.287, 0.45], [9.147, 10.088, 3.174], [4.948, 3.423, 7.977], [3.093, 11.348, 4.149], [7.206, 8.358, 5.004], [4.131, 0.03, 1.474], [9.247, 3.037, 4.889], [2.518, 9.12, 5.506], [9.857, 4.281, 7.572], [8.108, 7.221, 2.567], [3.333, 7.979, 9.433], [0.414, 0.768, 1.06], [8.833, 6.474, 5.456], [3.196, 7.481, 0.914], [4.292, 7.937, 3.719], [1.401, 7.583, 3.247], [3.404, 4.807, 9.755], [4.911, 2.405, 10.786], [6.794, 2.956, 3.461], [8.044, 8.128, 7.855], [3.702, 2.493, 2.823], [0.555, 6.519, 0.708], [6.327, 5.707, 3.931], [7.875, 4.374, 0.182], [0.296, 4.267, 5.38], [4.97, 0.97, 6.451], [7.419, 11.224, 6.334], [5.739, 0.261, 3.586], [0.174, 2.772, 3.072], [4.836, 9.481, 11.143]]}}, "run_times": ["melt and quench on the learned potential PET-MAD-S 1.6 (with VASP's single points, to correct its pressure), 6 runs (99 to 102 atoms): 7,802 to 11,258 s each on 4 vCPUs (AMD EPYC).", "r²SCAN+rVV10 relaxation in VASP, 6 runs (99 to 102 atoms): 672 to 7,399 s each on 16 vCPUs (AMD EPYC).", "r²SCAN response to a field in VASP, 4 runs (99 to 102 atoms): 1,150 to 3,312 s each on 16 vCPUs (AMD EPYC, Intel Xeon).", "r²SCAN+rVV10 force constants in VASP, 4 runs (99 to 102 atoms): 1,756 to 2,654 s each on 16 vCPUs (AMD EPYC).", "r²SCAN+rVV10 elastic constants in VASP, 6 runs (99 to 102 atoms): 2,235 to 8,581 s each on 16 vCPUs (AMD EPYC, Intel Xeon).", "HSE06 levels in VASP, 4 runs (99 to 102 atoms): 271 to 465 s each on 16 vCPUs (AMD EPYC, Intel Xeon).", "r²SCAN optical spectrum in VASP, 4 runs (99 to 102 atoms): 758 to 1,838 s each on 16 vCPUs (AMD EPYC, Intel Xeon)."]}